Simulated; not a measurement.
{"formula": "TiVFe4", "space_group": "F-43m", "property": "magnetocrystalline anisotropy and orbital moments", "method": {"name": "r²SCAN with spin–orbit coupling, by second variation with a local stand-in for r²SCAN's exchange–correlation kernel in the spins' response", "program": "dft", "known_error": "We haven't tested its orbital moments against measurements."}, "notes": ["Orbital moments are means over a site's atoms, within atomic spheres, in second variation, and positive where parallel to the atom's spin.", "The finest k-mesh has 512 points, with 55 empty bands and a smearing of 0.1 eV.", "The remaining notes are on the crystal's structure and ground state.", "r²SCAN puts the magnetic metals Cr, Fe and Co too low in energy beside many of their compounds, so one that has been made can seem unstable, most of all where that element is among its competing phases.", "r²SCAN can give a metal moments that are too large, or that the real one lacks, and can choose the wrong order."], "structure": {"cell": {"a": 6.774}, "sites": [["Ti", "4a", 0, 0, 0], ["V", "4c", 0.25, 0.25, 0.25], ["Fe", "16e", 0.6248, 0.6248, 0.6248]], "relaxed_in": "r²SCAN", "starting_structure": "a calculated one from the Alexandria database"}, "values": {"anisotropy_constant_MJ_per_m3": null, "spin_magnetisation_T": 0.85, "orbital_moments_μB": {"spins along a": {"Ti": -0.031, "V": -0.056, "Fe": 0.046}}}, "ground_state": {"method": "r²SCAN", "program": "dft", "energy_above_hull_meV_per_atom": 91, "magnetic_order": "ferrimagnetic"}, "notes_on_the_results": {"notes": ["In the calculated order, spins are parallel out to 2.39 Å, and opposed in all of the Fe–V pairs at 2.81 Å. The real crystal's pattern can be another.", "Spin–orbit coupling is added to the collinear state by second variation. In r²SCAN the spin moments within atomic spheres are Ti −0.95, V −2.15, Fe 2.44 μB.", "The crystal and its order are cubic, so to second order in the coupling no direction is favoured. The fourth-order constant that is left isn't calculated. In a metal it is usually some hundredths of a MJ/m³, but can be much more where an atom has a large orbital moment."]}, "run_times": {"this_property": ["r²SCAN single point with force-theorem magnetic anisotropy (6 atoms, 8×8×8 k-mesh, spin-polarised): 38 s on 4 vCPUs (AMD EPYC)."]}}